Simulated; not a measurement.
{"formula": "MgZn2O3", "space_group": "Imm2", "property": "surface energy and band edges", "of": {"face": "(1 0 0)", "termination": "MgZn2O3, with MgZn2O3 at 1.61 Å beneath it as cut"}, "method": {"name": "r²SCAN on a slab, with HSE06 for the band edges that are marked so", "program": "dft", "known_error": "In our tests on ten faces, ionisation energies were on average 0.4 eV off in HSE06 and 0.8 in r²SCAN, and up to 1.1 and 1.7 too low (MgO), and seven faces' affinities 0.3 and 0.4 eV off on average, and up to 0.9 and 1.2; the surface energy is untested."}, "notes": ["The cut breaks 9.1 Zn–O (1.98 Å) and 4.6 Mg–O (1.96 Å) bonds per nm², for the two new faces together.", "The slab is bare and stoichiometric. A learned potential (PET-OMat) chose its cut and starting positions, from which r²SCAN relaxed it, with its middle held. A reconstruction may have been missed.", "The remaining notes are on the crystal's structure and ground state.", "The gap of an oxide of Zn, Cd, In or tetravalent Sn in r²SCAN is often half the real one."], "values": {"surface_energy_J_per_m2": 1.28, "ionisation_energy_eV": 5.91, "electron_affinity_eV": 3.93, "ionisation_energy_hse06_eV": 6.74, "electron_affinity_hse06_eV": 3.53, "gap_at_face_eV": 1.99, "tensile_surface_stress_averaged_over_directions_N_per_m": -0.8, "outer_atoms_move_out_from_slab_middle_A": {"Mg": -0.1, "Zn": -0.25, "O": -0.02}}, "structure": {"cell": {"a": 3.231, "b": 9.662, "c": 4.536}, "sites": [["Mg", "2a", 0, 0, 0], ["Zn", "4d", 0, 0.3333, 0.9961], ["O", "2b", 0, 0.5, 0.7443], ["O", "4d", 0, 0.1656, 0.7481]], "relaxed_in": "r²SCAN", "starting_structure": "a calculated one from the Alexandria database", "slab": {"atoms": 66, "thickness_A": 17.8, "surface_cell": {"a": 4.54, "b": 9.66, "gamma": 90.0}}}, "ground_state": {"method": "r²SCAN", "program": "dft", "energy_above_hull_meV_per_atom": 47, "magnetic_order": "none"}, "run_times": {"this_property": ["The learned potential PET-OMat, first guess at the structure, which DFT may not use (6 atoms): 10 s on 4 vCPUs (AMD EPYC).", "The learned potential PET-OMat, screening and relaxations of candidate slabs, 3 runs (at most 128 atoms): from 32 s (1 face) to 6.1 min (14 faces) on 16 vCPUs, summing to 7.4 min.", "r²SCAN relaxation in a fixed cell (18 atoms, 20 k-points, cell with vacuum, 3 steps): 38 s on 4 vCPUs (AMD EPYC).", "r²SCAN relaxation in a fixed cell, 5 runs (cell with vacuum): from 14 s (30 atoms, 20 k-points, 3 steps) to 45 s (66 atoms, 9 k-points, 5 steps) on 16 vCPUs (AMD EPYC), summing to 2.5 min.", "r²SCAN single point, 8 runs: from 9 s (6 atoms, 175 k-points) to 98 s (30 atoms, 35 k-points, cell with vacuum) on 4 vCPUs (AMD EPYC), summing to 4.7 min.", "r²SCAN single point, 5 runs (cell with vacuum): from 14 s (42 atoms, 6 k-points) to 37 s (66 atoms, 12 k-points) on 16 vCPUs (AMD EPYC), summing to 2.3 min.", "r²SCAN single point with band energies, 3 runs (cell with vacuum): from 34 s (30 atoms, 35 k-points, bands at 37 k-points) to 96 s (66 atoms, 12 k-points, bands at 29 k-points) on 16 vCPUs (AMD EPYC), summing to 3.2 min.", "r²SCAN single point with band energies (6 atoms, 135 k-points, bands at 1 k-point): 10 s on 4 vCPUs (AMD EPYC).", "HSE06 single point with band energies (6 atoms, 135 k-points, bands at 1 k-point): 15 s on 16 vCPUs (AMD EPYC).", "HSE06 single point, 3 runs (cell with vacuum): from 54 s (18 atoms, 12 k-points) to 6.2 min (42 atoms, 6 k-points) on 16 vCPUs, summing to 11 min.", "Together these used 7.6 vCPU-hours.", "These runs were for 3 cuts of its faces together."]}}